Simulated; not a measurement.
{"formula": "RbCd(CO3)F", "space_group": "P-6c2", "property": "Seebeck coefficient against doping and temperature", "of": {"carriers": "electrons"}, "method": {"name": "Boltzmann equation at a constant relaxation time, on HSE06's bands with spin–orbit coupling, as our own script fitted them to its levels and r²SCAN's", "program": "The DFT code and BoltzTraP2 26.3.1", "known_error": "In our only tests with gaps over 1 eV in r²SCAN, on three oxides and TiCoSb, whose gaps reach 2.2 eV, it fell short of all 14 measured coefficients, typically by a third. Our checks add no k-points between the lines that a note describes, so a value can occasionally be off by several times what they show, above all where many bands cross near an edge, as in a supercell."}, "notes": ["Each mass is that of one parabolic band with as many electrons and the same conductivity or Seebeck coefficient.", "The values without an axis are for grains of all orientations side by side.", "While one sign of carrier conducts, the coefficient depends on how the relaxation time changes with energy, and not on its length. The second set of values has scattering in proportion to the density of states, which in doped crystals missed measurements by more, nearly always falling short, and sometimes had the wrong sign.", "The highest power factor is sought among the dopings of 10¹⁷ to 10²¹ per cm³ that give the coefficient the carriers' own sign, and leave the Fermi level within 0.5 eV of the gap.", "Doping only moves the Fermi level in the static crystal's bands, which is crude at 10²¹ per cm³. Phonon drag and polarons are left out, and whether the crystal can be so doped or so heated isn't calculated.", "The remaining notes are on the crystal's structure and ground state.", "The gap in r²SCAN is typically 20 to 30% too narrow, by our tests."], "caution": "Some of these results are doubtful; see the notes after them.", "structure": {"cell": {"a": 5.215, "c": 9.093}, "sites": [["Rb", "2a", 0, 0, 0], ["Cd", "2d", "1/3", "2/3", 0.25], ["C", "2f", "2/3", "1/3", 0.25], ["O", "6k", 0.3952, 0.1231, 0.25], ["F", "2c", "1/3", "2/3", 0]], "relaxed_in": "r²SCAN", "starting_structure": "a measured one from the Crystallography Open Database"}, "values": {"net_doping_per_cm3": [1e+18, 1e+19, 1e+20, 1e+21], "seebeck_coefficient_microvolt_per_K": {"300 K": [-419, -227, -76, null], "600 K": [-509, -313, -135, null], "900 K": [-562, -365, -178, null]}, "seebeck_coefficient_with_scattering_by_density_of_states_microvolt_per_K": {"300 K": [-374, -186, -51, null], "600 K": [-463, -268, -99, null], "900 K": [-514, -318, -137, null]}, "seebeck_coefficient_by_axis_microvolt_per_K": {"a": {"300 K": [-418, -226, -75, null], "600 K": [-508, -312, -134, null], "900 K": [-560, -363, -177, null]}, "c": {"300 K": [-419, -228, -76, null], "600 K": [-510, -314, -137, null], "900 K": [-564, -367, -181, null]}}, "conductivity_over_relaxation_time_1e18_per_ohm_m_s": {"300 K": [0.05, 0.5, 4.9, null], "600 K": [0.049, 0.49, 4.8, null], "900 K": [0.048, 0.48, 4.7, null]}, "conductivity_over_relaxation_time_by_axis_1e18_per_ohm_m_s": {"a": {"300 K": [0.052, 0.52, 5.1, null], "600 K": [0.051, 0.51, 5.0, null], "900 K": [0.05, 0.5, 4.9, null]}, "c": {"300 K": [0.045, 0.45, 4.4, null], "600 K": [0.044, 0.44, 4.4, null], "900 K": [0.044, 0.44, 4.4, null]}}, "fermi_level_above_the_conduction_band_bottom_eV": {"300 K": [-0.06, 0.01, 0.13, null], "600 K": [-0.18, -0.05, 0.12, null], "900 K": [-0.31, -0.13, 0.09, null]}, "conductivity_mass_in_electron_masses": {"300 K": [0.56, 0.57, 0.58, null], "600 K": [0.57, 0.58, 0.59, null], "900 K": [0.59, 0.59, 0.6, null]}, "seebeck_mass_in_electron_masses": {"300 K": [0.56, 0.56, 0.56, null], "600 K": [0.56, 0.56, 0.57, null], "900 K": [0.57, 0.57, 0.57, null]}, "highest_power_factor_over_relaxation_time_1e10_W_per_m_K2_s": {"300 K": 3.1, "600 K": 8.7, "900 K": 16}, "doping_at_that_power_factor_per_cm3": {"300 K": 4e+19, "600 K": 1e+20, "900 K": 2e+20}, "seebeck_coefficient_at_that_power_factor_microvolt_per_K": {"300 K": -134, "600 K": -132, "900 K": -133}, "gap_of_these_bands_eV": 5.0}, "ground_state": {"method": "r²SCAN", "program": "dft", "energy_above_hull_meV_per_atom": 0, "magnetic_order": "none"}, "notes_on_the_results": {"notes": ["The bands are r²SCAN's, corrected by a fit to HSE06's own levels at 38 k-points. Near the edges the fit misses a point that is left out of it by about 1 meV, on average.", "The bands have a gap of 5.00 eV, against a gap of 3.77 eV in r²SCAN with spin–orbit coupling.", "Within 0.3 eV of their bottom, the conduction bands have minima at Γ (one valley).", "The sums count the calculated bands' states within 1.2 eV of the band edges, with BoltzTraP2's limit on the Fermi function's argument (fd._FD_XMAX) set to 60. For the second set, our script finds the mean squared velocity at each energy in bins of 0.005 meV, on up to eight randomly shifted k-meshes.", "BoltzTraP2 interpolated the bands from 198 k-points that symmetry leaves distinct, and misses further points near the edges by about 1 meV. The crystal's lattice planes lie up to 9.1 Å apart, so each k-point near a band edge was put on a line of 16 across the zone, at right angles to those planes. As a check, the sums were repeated with lines of half as many, and with a Fourier series that is smoother from one line to the next, each time with other random shifts. That changes the given tables of Seebeck coefficients and conductivities by 3% or less, with a coefficient's size taken as at least 86 μV/K and at most 500.", "A null Seebeck coefficient at one doping is where the Fermi level would lie over 0.5 eV beyond the gap, which wasn't calculated."]}, "run_times": {"this_property": ["r²SCAN+SOC single point with band energies, 4 runs (14 atoms, 75 k-points): from 9 s (bands at 3 k-points) to 49 s (bands at 98 k-points) on 16 vCPUs (AMD EPYC), summing to 82 s.", "Gaussian-process model of a hybrid's correction to the bands, 3 runs: 1 s each on 4 vCPUs (AMD EPYC), summing to 3 s.", "HSE06+SOC single point with band energies, 2 runs (14 atoms, 32 k-points, light settings): 3.0 min (bands at 12 k-points) and 7.7 min (bands at 18 k-points) on 16 vCPUs (AMD EPYC).", "r²SCAN+SOC single point with band energies (14 atoms, 75 k-points, bands at 111 k-points): 57 s on 16 vCPUs (Intel Xeon).", "BoltzTraP2, band interpolation and Boltzmann transport, 3 runs (14 atoms, 16 bands): from 17 s to 24 s (both of those: 198 irreducible k-points) on 4 vCPUs (AMD EPYC), summing to 63 s.", "BoltzTraP2, band interpolation and search for valleys (14 atoms, 16 bands, 93 irreducible k-points): 2 s on 4 vCPUs (AMD EPYC).", "Together these used 3.5 vCPU-hours."]}}